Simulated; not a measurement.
{"material": "amorphous Ga₀.₆Ta₀.₄O₁.₉ on Si", "family": "amorphous insulators on silicon, germanium and other cubic channels", "design": {"channel": "Si", "host": "Ga", "guest": "Ta", "share": 0.4, "nitrogen": 0}, "what": "one periodic stack of amorphous Ga₀.₆Ta₀.₄O₁.₉ and Si(001), with two interfaces", "formula": "Ga24Ta16O92Si88", "method": "A stack is periodic, with two abrupt interfaces on Si(001), and has no native oxide, interlayer, hydrogen or fixed charge. The insulator has just enough extra anions to take the electrons of the faces' cut bonds. The insulator was melted and quenched between the faces by the learned potential PET-MAD, with every mass set to 25 u, under restraints that keep the channel whole, its back bonds free of anions, the anions apart and the film unpolarised. Then r²SCAN relaxed it for up to about eight steps at one k-point, with the channel's inner planes held, and lined up the two sides by the potentials at their atoms. The insulator's edges are medians over 6 cells of the glass alone, which PET-MAD quenched and r²SCAN relaxed. They are from PBE0 with 1/ε∞ of exact exchange, in one snapshot of PET-MAD's zero-point and 300 K vibrations. The channel's edges are HSE06's at r²SCAN's lattice, with the valence edge raised as spin–orbit coupling raises r²SCAN's. The code is our DFT code, but for the channel's lattice and spin–orbit shift and the glass's ε∞, which are VASP's.", "check_against_measurements": {"summary": "This method failed its check, against internal photoemission from one group on 12 channels and photoemission from seven groups on silicon. Between channels, a change in the insulator's conduction edge over the channel's valence edge was 0.68 eV off (root mean square), where 0.5 was allowed and predicting no change gives 0.70. A change of insulator was 0.69 eV off for electrons, against 0.64, and 0.87 for holes, against 0.92. Without silica, both were about twice as far off as predicting no change. Against internal photoemission, the conduction edges of insulators other than silica lay 0.5 eV too low on silicon, on average, and 0.5 eV too high on germanium. Barriers for holes were 0.7 eV too high on average, and Al₂O₃'s and HfO₂'s on silicon 0.9 to 2.3 eV too high. Nine of the alloy channels weren't compared, SiGe among them. The channel's gap, which the barrier for electrons subtracts, is unchecked, as are the density, the permittivity and the bonds.", "properties": {}}, "caveats": ["The potential feels no long-range field, and it sets where the ions near the interface end up, and so the interface's dipole. Melting eight pairs again in r²SCAN moved their mean barriers by up to 0.7 eV, and the standard errors leave that out.", "A stack has a gap if r²SCAN gives it over 0.3 eV at its one k-point. The others are averaged in, and the mean is unsound if they are the majority.", "By our own rule, a cell is partly crystallised if its cations' strongest Bragg peak is over half a perfect crystal's. Glassy ones have 0.15 to 0.4 of it, and some lie between.", "The hybrid's gaps of these glasses can miss those of real films by about 2 eV either way. Silica's is 9.9 eV against a measured 8.9 (Afanas'ev and Stesmans, 2000)."], "this_stack": {"electron_barrier_ev": 0.307, "hole_barrier_ev": 4.468, "r2scan_gap_at_one_k_point_ev": 0.119}, "mean_of_all_stacks": {"electron_barrier_ev": 0.571, "hole_barrier_ev": 4.204, "percent_with_a_gap": 50.0}, "partly_crystallised": false, "strongest_bragg_peak_of_the_cations": 0.268, "mean_atom_of_the_channel_faces": {"bonds_to_insulator_anions": 2.062, "bonds_to_insulator_cations": 0.0, "bonds_along_the_face": 0.0, "share_with_under_four_bonds": 0.0}, "largest_force_left_ev_angstrom": 0.018, "quench_ps": 14.1, "structure_from_learned_potential": {"lattice_angstrom": [[10.88, 0.0, 0.0], [0.0, 10.88, 0.0], [0.0, 0.0, 31.602]], "sites_fractional": [["Si", 0.0034, 0.0388, 0.4233], ["Si", 0.2288, 0.2084, 0.4482], ["Si", 0.0136, 0.5217, 0.4353], ["Si", 0.217, 0.7328, 0.4283], ["Si", 0.5138, 0.0142, 0.4324], ["Si", 0.7131, 0.2287, 0.429], ["Si", 0.5246, 0.5227, 0.4342], ["Si", 0.7411, 0.7229, 0.4335], ["Si", 0.1272, 0.3718, 0.3936], ["Si", 0.3669, 0.1291, 0.3919], ["Si", 0.1166, 0.8823, 0.3868], ["Si", 0.3741, 0.6257, 0.3909], ["Si", 0.6159, 0.3781, 0.3874], ["Si", 0.8599, 0.1362, 0.3828], ["Si", 0.6287, 0.8719, 0.3915], ["Si", 0.8752, 0.6194, 0.387], ["Si", 0.0016, 0.2585, 0.3453], ["Si", 0.2512, 0.0018, 0.3453], ["Si", 0.9963, 0.7503, 0.3443], ["Si", 0.2481, 0.4974, 0.3473], ["Si", 0.4928, 0.249, 0.3456], ["Si", 0.7456, 0.9953, 0.3442], ["Si", 0.4994, 0.7509, 0.3466], ["Si", 0.7489, 0.4961, 0.3444], ["Si", 0.125, 0.125, 0.3012], ["Si", 0.375, 0.375, 0.3012], ["Si", 0.125, 0.625, 0.3012], ["Si", 0.375, 0.875, 0.3012], ["Si", 0.625, 0.125, 0.3012], ["Si", 0.875, 0.375, 0.3012], ["Si", 0.625, 0.625, 0.3012], ["Si", 0.875, 0.875, 0.3012], ["Si", 0.0, 0.0, 0.2582], ["Si", 0.25, 0.25, 0.2582], ["Si", 0.0, 0.5, 0.2582], ["Si", 0.25, 0.75, 0.2582], ["Si", 0.5, 0.0, 0.2582], ["Si", 0.75, 0.25, 0.2582], ["Si", 0.5, 0.5, 0.2582], ["Si", 0.75, 0.75, 0.2582], ["Si", 0.125, 0.375, 0.2152], ["Si", 0.375, 0.125, 0.2152], ["Si", 0.125, 0.875, 0.2152], ["Si", 0.375, 0.625, 0.2152], ["Si", 0.625, 0.375, 0.2152], ["Si", 0.875, 0.125, 0.2152], ["Si", 0.625, 0.875, 0.2152], ["Si", 0.875, 0.625, 0.2152], ["Si", 0.0, 0.25, 0.1721], ["Si", 0.25, 0.0, 0.1721], ["Si", 0.0, 0.75, 0.1721], ["Si", 0.25, 0.5, 0.1721], ["Si", 0.5, 0.25, 0.1721], ["Si", 0.75, 0.0, 0.1721], ["Si", 0.5, 0.75, 0.1721], ["Si", 0.75, 0.5, 0.1721], ["Si", 0.125, 0.125, 0.1291], ["Si", 0.375, 0.375, 0.1291], ["Si", 0.125, 0.625, 0.1291], ["Si", 0.375, 0.875, 0.1291], ["Si", 0.625, 0.125, 0.1291], ["Si", 0.875, 0.375, 0.1291], ["Si", 0.625, 0.625, 0.1291], ["Si", 0.875, 0.875, 0.1291], ["Si", 0.0031, 0.0006, 0.0854], ["Si", 0.2492, 0.2491, 0.0845], ["Si", 0.0036, 0.4997, 0.0848], ["Si", 0.2499, 0.748, 0.0879], ["Si", 0.5037, 0.9999, 0.0852], ["Si", 0.7554, 0.2417, 0.0855], ["Si", 0.5063, 0.4961, 0.0872], ["Si", 0.7537, 0.7438, 0.085], ["Si", 0.1312, 0.3807, 0.04], ["Si", 0.377, 0.1233, 0.0419], ["Si", 0.1307, 0.8729, 0.0444], ["Si", 0.3782, 0.6233, 0.0478], ["Si", 0.6288, 0.3666, 0.0446], ["Si", 0.8845, 0.1245, 0.0394], ["Si", 0.6294, 0.8704, 0.0427], ["Si", 0.8812, 0.6217, 0.0397], ["Si", 0.991, 0.2752, 0.9962], ["Si", 0.2769, 0.9713, 0.0011], ["Si", 0.9961, 0.7678, 0.9989], ["Si", 0.283, 0.4914, 0.9996], ["Si", 0.4811, 0.2709, 0.0003], ["Si", 0.7806, 0.9674, 0.0012], ["Si", 0.4798, 0.7605, 0.0037], ["Si", 0.7718, 0.4676, 0.0017], ["O", 0.3407, 0.8976, 0.5582], ["O", 0.0642, 0.9476, 0.7858], ["O", 0.2881, 0.1667, 0.574], ["Ta", 0.3377, 0.4889, 0.617], ["O", 0.6389, 0.3373, 0.6813], ["Ta", 0.5078, 0.2291, 0.8934], ["O", 0.2058, 0.6913, 0.7181], ["O", 0.9983, 0.5955, 0.6458], ["O", 0.9096, 0.9502, 0.5733], ["O", 0.0319, 0.8175, 0.857], ["Ta", 0.174, 0.8577, 0.753], ["O", 0.7639, 0.0732, 0.5344], ["O", 0.4757, 0.3221, 0.745], ["O", 0.7426, 0.3084, 0.5662], ["O", 0.4656, 0.6532, 0.8784], ["O", 0.1174, 0.6299, 0.4428], ["O", 0.7732, 0.6167, 0.5539], ["Ta", 0.5995, 0.75, 0.8518], ["O", 0.2342, 0.3631, 0.6339], ["Ta", 0.945, 0.0482, 0.5216], ["Ta", 0.1581, 0.2898, 0.7119], ["O", 0.5148, 0.2347, 0.628], ["Ga", 0.2333, 0.5686, 0.7596], ["Ga", 0.7397, 0.0037, 0.5904], ["O", 0.0581, 0.4133, 0.5714], ["O", 0.3119, 0.2084, 0.6926], ["O", 0.5178, 0.2537, 0.8324], ["O", 0.0114, 0.3417, 0.6851], ["Ga", 0.612, 0.5075, 0.6846], ["Ga", 0.1849, 0.4457, 0.8499], ["O", 0.7094, 0.5777, 0.6436], ["O", 0.2613, 0.092, 0.482], ["O", 0.8483, 0.357, 0.6327], ["O", 0.0152, 0.6904, 0.5535], ["O", 0.5118, 0.2325, 0.5303], ["Ta", 0.483, 0.2368, 0.6923], ["O", 0.3795, 0.8644, 0.9885], ["O", 0.0591, 0.2412, 0.9525], ["O", 0.9713, 0.2134, 0.5214], ["O", 0.6923, 0.6367, 0.8867], ["O", 0.0731, 0.3205, 0.8598], ["Ga", 0.9322, 0.2024, 0.6503], ["O", 0.7567, 0.285, 0.474], ["O", 0.2785, 0.8245, 0.895], ["O", 0.0874, 0.1542, 0.4404], ["O", 0.8861, 0.8666, 0.9894], ["O", 0.8336, 0.5162, 0.7194], ["Ta", 0.4133, 0.9351, 0.7066], ["Ga", 0.4654, 0.8741, 0.5952], ["O", 0.3784, 0.4379, 0.5634], ["O", 0.098, 0.8423, 0.6286], ["Ta", 0.5727, 0.5616, 0.9213], ["O", 0.4893, 0.4636, 0.479], ["O", 0.6691, 0.7052, 0.7989], ["Ta", 0.4775, 0.3945, 0.8004], ["O", 0.6662, 0.1586, 0.8858], ["O", 0.9477, 0.5101, 0.482], ["O", 0.3971, 0.5626, 0.7776], ["Ga", 0.3198, 0.7293, 0.8463], ["O", 0.6158, 0.1202, 0.4465], ["O", 0.6191, 0.574, 0.7361], ["Ta", 0.9862, 0.9869, 0.8397], ["Ga", 0.0478, 0.8488, 0.5732], ["O", 0.51, 0.4076, 0.9032], ["Ga", 0.6912, 0.2773, 0.6247], ["O", 0.9146, 0.0766, 0.8991], ["O", 0.2327, 0.9405, 0.6968], ["O", 0.2221, 0.618, 0.6139], ["O", 0.3855, 0.384, 0.9891], ["O", 0.0297, 0.8368, 0.7082], ["O", 0.6935, 0.5028, 0.9593], ["Ga", 0.1937, 0.6901, 0.9251], ["O", 0.108, 0.2592, 0.7657], ["O", 0.0175, 0.1936, 0.5998], ["O", 0.4558, 0.7849, 0.8155], ["Ga", 0.8884, 0.6416, 0.5111], ["Ta", 0.6852, 0.6843, 0.598], ["Ga", 0.2641, 0.9944, 0.9031], ["Ta", 0.7753, 0.5394, 0.7751], ["O", 0.2024, 0.6121, 0.8706], ["O", 0.7282, 0.8421, 0.6119], ["O", 0.8152, 0.7551, 0.4771], ["O", 0.8768, 0.3697, 0.9865], ["O", 0.7775, 0.1254, 0.6324], ["O", 0.0418, 0.1162, 0.6838], ["O", 0.559, 0.0156, 0.5839], ["Ga", 0.0978, 0.7126, 0.672], ["O", 0.4574, 0.5026, 0.6588], ["O", 0.253, 0.7969, 0.4741], ["O", 0.2187, 0.0185, 0.9575], ["O", 0.5227, 0.0785, 0.7088], ["O", 0.1069, 0.9531, 0.5308], ["O", 0.3364, 0.3991, 0.8359], ["Ga", 0.4529, 0.1539, 0.5794], ["O", 0.94, 0.1413, 0.8185], ["O", 0.3269, 0.9332, 0.7633], ["O", 0.8191, 0.9313, 0.8463], ["O", 0.3842, 0.1124, 0.8922], ["Ga", 0.5154, 0.686, 0.7655], ["O", 0.2266, 0.4395, 0.7209], ["Ta", 0.2964, 0.9387, 0.5035], ["O", 0.5209, 0.6792, 0.9624], ["Ga", 0.6801, 0.2209, 0.5193], ["O", 0.2032, 0.7354, 0.7981], ["O", 0.9656, 0.5634, 0.8732], ["O", 0.5282, 0.2179, 0.9552], ["Ga", 0.1674, 0.2683, 0.5896], ["O", 0.6299, 0.6261, 0.4452], ["O", 0.8615, 0.4021, 0.7947], ["Ga", 0.4028, 0.358, 0.5105], ["Ta", 0.0254, 0.6563, 0.8332], ["O", 0.8975, 0.6553, 0.7917], ["O", 0.4977, 0.7977, 0.7226], ["O", 0.6158, 0.8949, 0.8831], ["Ga", 0.9878, 0.2969, 0.8063], ["O", 0.2656, 0.3201, 0.4806], ["O", 0.9321, 0.9884, 0.4666], ["O", 0.1317, 0.0591, 0.8725], ["O", 0.4219, 0.9064, 0.6492], ["Ga", 0.0473, 0.192, 0.899], ["Ga", 0.9164, 0.3129, 0.5672], ["Ga", 0.9056, 0.4723, 0.6712], ["O", 0.726, 0.0011, 0.9543], ["O", 0.0608, 0.7333, 0.9548], ["Ga", 0.0811, 0.962, 0.6706], ["O", 0.6265, 0.4725, 0.8093], ["Ga", 0.0689, 0.5707, 0.5908], ["Ta", 0.7492, 0.0145, 0.8954], ["O", 0.1171, 0.5139, 0.8001], ["O", 0.5177, 0.7112, 0.5889], ["O", 0.455, 0.9521, 0.476], ["O", 0.2602, 0.5637, 0.9556]]}, "structure_after_r2scan": {"lattice_angstrom": [[10.88, 0.0, 0.0], [0.0, 10.88, 0.0], [0.0, 0.0, 31.602]], "sites_fractional": [["Si", 0.0045, 0.0347, 0.4224], ["Si", 0.2298, 0.2149, 0.4431], ["Si", 0.0145, 0.5248, 0.4339], ["Si", 0.2178, 0.7347, 0.4275], ["Si", 0.5195, 0.0155, 0.4302], ["Si", 0.7156, 0.2321, 0.427], ["Si", 0.5246, 0.5234, 0.4325], ["Si", 0.74, 0.7239, 0.4313], ["Si", 0.1283, 0.3708, 0.3949], ["Si", 0.37, 0.1274, 0.3911], ["Si", 0.1171, 0.8806, 0.386], ["Si", 0.3738, 0.6271, 0.3907], ["Si", 0.6158, 0.3792, 0.3862], ["Si", 0.8624, 0.1359, 0.3825], ["Si", 0.6308, 0.8726, 0.3902], ["Si", 0.8753, 0.6204, 0.3864], ["Si", 0.0034, 0.2591, 0.3452], ["Si", 0.2517, 0.0015, 0.3449], ["Si", 0.9964, 0.7497, 0.3436], ["Si", 0.2477, 0.4973, 0.3473], ["Si", 0.4937, 0.2483, 0.3447], ["Si", 0.7469, 0.9965, 0.3435], ["Si", 0.4998, 0.7508, 0.3461], ["Si", 0.7495, 0.4968, 0.3437], ["Si", 0.125, 0.125, 0.3012], ["Si", 0.375, 0.375, 0.3012], ["Si", 0.125, 0.625, 0.3012], ["Si", 0.375, 0.875, 0.3012], ["Si", 0.625, 0.125, 0.3012], ["Si", 0.875, 0.375, 0.3012], ["Si", 0.625, 0.625, 0.3012], ["Si", 0.875, 0.875, 0.3012], ["Si", 0.0, 0.0, 0.2582], ["Si", 0.25, 0.25, 0.2582], ["Si", 0.0, 0.5, 0.2582], ["Si", 0.25, 0.75, 0.2582], ["Si", 0.5, 0.0, 0.2582], ["Si", 0.75, 0.25, 0.2582], ["Si", 0.5, 0.5, 0.2582], ["Si", 0.75, 0.75, 0.2582], ["Si", 0.125, 0.375, 0.2152], ["Si", 0.375, 0.125, 0.2152], ["Si", 0.125, 0.875, 0.2152], ["Si", 0.375, 0.625, 0.2152], ["Si", 0.625, 0.375, 0.2152], ["Si", 0.875, 0.125, 0.2152], ["Si", 0.625, 0.875, 0.2152], ["Si", 0.875, 0.625, 0.2152], ["Si", 0.0, 0.25, 0.1721], ["Si", 0.25, 0.0, 0.1721], ["Si", 0.0, 0.75, 0.1721], ["Si", 0.25, 0.5, 0.1721], ["Si", 0.5, 0.25, 0.1721], ["Si", 0.75, 0.0, 0.1721], ["Si", 0.5, 0.75, 0.1721], ["Si", 0.75, 0.5, 0.1721], ["Si", 0.125, 0.125, 0.1291], ["Si", 0.375, 0.375, 0.1291], ["Si", 0.125, 0.625, 0.1291], ["Si", 0.375, 0.875, 0.1291], ["Si", 0.625, 0.125, 0.1291], ["Si", 0.875, 0.375, 0.1291], ["Si", 0.625, 0.625, 0.1291], ["Si", 0.875, 0.875, 0.1291], ["Si", 0.0028, 0.0006, 0.0852], ["Si", 0.2493, 0.2491, 0.0845], ["Si", 0.0031, 0.4998, 0.0846], ["Si", 0.2498, 0.7479, 0.0877], ["Si", 0.5038, 0.9997, 0.0851], ["Si", 0.7551, 0.2422, 0.0852], ["Si", 0.5058, 0.4963, 0.0871], ["Si", 0.7535, 0.7441, 0.0848], ["Si", 0.131, 0.3806, 0.0396], ["Si", 0.3764, 0.1228, 0.0415], ["Si", 0.1297, 0.8722, 0.0441], ["Si", 0.3777, 0.6231, 0.0471], ["Si", 0.628, 0.3673, 0.0439], ["Si", 0.8847, 0.125, 0.0386], ["Si", 0.6291, 0.8706, 0.0418], ["Si", 0.8805, 0.6221, 0.039], ["Si", 0.9901, 0.2769, 0.9958], ["Si", 0.2753, 0.9707, 0.0011], ["Si", 0.9959, 0.7678, 0.9984], ["Si", 0.2824, 0.491, 0.9991], ["Si", 0.4795, 0.2715, 0.0005], ["Si", 0.7825, 0.9667, 0.0011], ["Si", 0.4778, 0.7615, 0.0035], ["Si", 0.7721, 0.4676, 0.0014], ["O", 0.3496, 0.9114, 0.5569], ["O", 0.0697, 0.9498, 0.7854], ["O", 0.2914, 0.17, 0.5739], ["Ta", 0.3365, 0.4889, 0.6144], ["O", 0.6395, 0.3438, 0.6797], ["Ta", 0.5048, 0.2304, 0.8938], ["O", 0.1897, 0.6927, 0.7182], ["O", 0.9975, 0.6042, 0.6427], ["O", 0.9173, 0.9592, 0.5713], ["O", 0.0326, 0.8194, 0.8549], ["Ta", 0.1763, 0.8608, 0.7519], ["O", 0.7718, 0.0817, 0.5333], ["O", 0.4805, 0.3213, 0.7444], ["O", 0.7465, 0.3153, 0.5634], ["O", 0.4663, 0.655, 0.8767], ["O", 0.1188, 0.6321, 0.4431], ["O", 0.7826, 0.6232, 0.5537], ["Ta", 0.6003, 0.7522, 0.8507], ["O", 0.23, 0.3651, 0.6325], ["Ta", 0.9532, 0.0575, 0.5191], ["Ta", 0.1612, 0.2952, 0.7069], ["O", 0.5205, 0.2374, 0.6265], ["Ga", 0.2334, 0.57, 0.7583], ["Ga", 0.75, 0.0106, 0.589], ["O", 0.0598, 0.4222, 0.5678], ["O", 0.3195, 0.2122, 0.6902], ["O", 0.5171, 0.2546, 0.8317], ["O", 0.0124, 0.3509, 0.6821], ["Ga", 0.6088, 0.5132, 0.682], ["Ga", 0.1825, 0.4472, 0.8492], ["O", 0.7142, 0.5858, 0.6438], ["O", 0.2717, 0.0952, 0.4786], ["O", 0.847, 0.3664, 0.6312], ["O", 0.0196, 0.6999, 0.5501], ["O", 0.5147, 0.234, 0.5289], ["Ta", 0.49, 0.2374, 0.6915], ["O", 0.3768, 0.8636, 0.9868], ["O", 0.0593, 0.2469, 0.9513], ["O", 0.974, 0.2241, 0.5144], ["O", 0.6899, 0.6407, 0.8863], ["O", 0.0731, 0.3181, 0.8566], ["Ga", 0.938, 0.215, 0.6456], ["O", 0.7559, 0.2924, 0.472], ["O", 0.276, 0.8257, 0.8941], ["O", 0.0917, 0.1455, 0.44], ["O", 0.887, 0.8669, 0.9868], ["O", 0.8461, 0.5312, 0.719], ["Ta", 0.421, 0.9361, 0.7052], ["Ga", 0.4741, 0.881, 0.5929], ["O", 0.3765, 0.4335, 0.5617], ["O", 0.1001, 0.8465, 0.6267], ["Ta", 0.572, 0.5628, 0.9215], ["O", 0.4915, 0.4647, 0.4778], ["O", 0.6696, 0.7063, 0.7974], ["Ta", 0.4784, 0.393, 0.7998], ["O", 0.6631, 0.1606, 0.8851], ["O", 0.9479, 0.5127, 0.4811], ["O", 0.3984, 0.5619, 0.7745], ["Ga", 0.3207, 0.7305, 0.8462], ["O", 0.6192, 0.1231, 0.445], ["O", 0.6228, 0.5735, 0.7343], ["Ta", 0.9861, 0.9897, 0.8392], ["Ga", 0.0539, 0.857, 0.5705], ["O", 0.508, 0.4097, 0.9014], ["Ga", 0.6954, 0.2841, 0.6221], ["O", 0.9108, 0.0855, 0.8954], ["O", 0.2418, 0.938, 0.6942], ["O", 0.226, 0.6189, 0.6079], ["O", 0.3848, 0.384, 0.9873], ["O", 0.031, 0.8556, 0.7062], ["O", 0.6929, 0.5028, 0.9584], ["Ga", 0.1948, 0.6899, 0.9253], ["O", 0.1076, 0.2613, 0.7602], ["O", 0.0149, 0.2042, 0.5933], ["O", 0.4552, 0.7835, 0.8141], ["Ga", 0.8905, 0.6477, 0.5085], ["Ta", 0.6949, 0.6923, 0.5975], ["Ga", 0.2623, 0.9954, 0.9035], ["Ta", 0.7778, 0.5413, 0.7735], ["O", 0.2033, 0.6129, 0.8697], ["O", 0.7404, 0.8491, 0.611], ["O", 0.8124, 0.7584, 0.4753], ["O", 0.8757, 0.3703, 0.9844], ["O", 0.7842, 0.1335, 0.631], ["O", 0.0614, 0.1298, 0.6749], ["O", 0.569, 0.0215, 0.5825], ["Ga", 0.0848, 0.7235, 0.6719], ["O", 0.4573, 0.5106, 0.6555], ["O", 0.2564, 0.8028, 0.4725], ["O", 0.2158, 0.019, 0.9573], ["O", 0.5301, 0.0792, 0.7085], ["O", 0.1136, 0.9636, 0.5292], ["O", 0.3319, 0.4, 0.8326], ["Ga", 0.4569, 0.1569, 0.5779], ["O", 0.9418, 0.1392, 0.8135], ["O", 0.3292, 0.9358, 0.7614], ["O", 0.8206, 0.9325, 0.8463], ["O", 0.3806, 0.1144, 0.8909], ["Ga", 0.5178, 0.6839, 0.7646], ["O", 0.2293, 0.4441, 0.7182], ["Ta", 0.3061, 0.9452, 0.5008], ["O", 0.5188, 0.6819, 0.961], ["Ga", 0.6822, 0.2242, 0.517], ["O", 0.205, 0.7367, 0.797], ["O", 0.9698, 0.5622, 0.8719], ["O", 0.5255, 0.2181, 0.9545], ["Ga", 0.1688, 0.2738, 0.586], ["O", 0.6298, 0.627, 0.4434], ["O", 0.8637, 0.4018, 0.7915], ["Ga", 0.4035, 0.3572, 0.5077], ["Ta", 0.0274, 0.6573, 0.8322], ["O", 0.8977, 0.6579, 0.7917], ["O", 0.499, 0.7955, 0.7217], ["O", 0.6128, 0.9003, 0.8804], ["Ga", 0.9902, 0.295, 0.8025], ["O", 0.2655, 0.3212, 0.4788], ["O", 0.9322, 0.9872, 0.4663], ["O", 0.1288, 0.06, 0.8725], ["O", 0.4366, 0.9089, 0.6479], ["Ga", 0.045, 0.1956, 0.8983], ["Ga", 0.9195, 0.3238, 0.5588], ["Ga", 0.9031, 0.4819, 0.6688], ["O", 0.7279, 0.0026, 0.9536], ["O", 0.06, 0.7335, 0.9536], ["Ga", 0.0952, 0.9713, 0.6672], ["O", 0.6277, 0.4733, 0.8075], ["Ga", 0.0702, 0.5795, 0.5874], ["Ta", 0.7462, 0.0167, 0.8952], ["O", 0.1166, 0.5153, 0.7986], ["O", 0.5299, 0.7208, 0.5857], ["O", 0.465, 0.9512, 0.4742], ["O", 0.2597, 0.5607, 0.9541]]}, "definitions": "The barrier for holes is the channel's valence edge less the insulator's, and that for electrons is the insulator's conduction edge less the channel's. By our own rule, the glass's valence edge passes over one filled level for every 20 anions, which in oxides usually puts it 0.2 to 0.7 eV under the highest, and with nitrogen can put it further. Its conduction edge passes over up to as many empty levels that are spread over fewer than ten atoms.", "run_times": ["r²SCAN and HSE06 on the channel's crystal in our DFT code (8 atoms): 26 s on 16 vCPUs (Intel Xeon).", "melt, quench and vibrations of the glass with PET-MAD, 6 runs (110 atoms): 1,133 to 1,298 s each on 4 vCPUs (Intel Xeon).", "r²SCAN relaxation of the glass in our DFT code, 6 runs (110 atoms): 248 to 396 s each on 16 vCPUs (AMD EPYC, Intel Xeon).", "levels of the glass in our DFT code, once with HSE06 and twice with dielectric-dependent PBE0, 6 runs (110 atoms): 344 to 570 s each on 16 vCPUs (AMD EPYC).", "melt and quench of the insulator on the channel with PET-MAD, 10 runs (220 atoms): 1,293 to 3,387 s each on 16 vCPUs (AMD EPYC).", "r²SCAN relaxation of the stack in our DFT code, 10 runs (220 atoms): 102 to 489 s each on 16 vCPUs (AMD EPYC, Intel Xeon)."]}